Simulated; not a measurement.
{"formula": "Cu3Pt3Se8", "space_group": "R-3m", "property": "magnetic ground state among collinear orders", "method": {"name": "r²SCAN", "program": "dft", "known_error": "On metals with no moment on V to Ni or in an f shell in our tests, it told rightly whether a magnet has a net moment or is an antiferromagnet in 4 of 7, gave moments to 7 of 18 that have no magnetic order, and made weak magnets' moments several times too large. Its competing phases and elements may have used any of our builds. Put on one zero, their energies agreed within 0.13 meV per atom in nine of ten, but about one magnetic run in fifty ended in another state."}, "notes": ["The moments are spins alone, and a site's is that within a sphere whose radius is about 0.4 of its atom's shortest bond.", "A label such as Cu1 counts that element's sites, in the structure's order.", "The values leave out spin–orbit coupling."], "caution": "Some of these results are doubtful; see the notes after them.", "values": {"magnetic_order": "antiferromagnetic", "kind_of_order_is_decided_in_this_method": false, "net_moment_μB_per_formula_unit": 0.0, "site_moments_μB": {"Cu1": [0.1, -0.1]}, "list_of_orders": [{"order": "the ground state's order (spins opposed in 2/3 of the Cu1–Cu1 pairs at 7.46 Å and 1/3 at 7.49 Å)", "energy_meV_per_magnetic_atom": -5.0}, {"order": "parallel spins", "energy_meV_per_magnetic_atom": -3.1}, {"order": "no moments", "energy_meV_per_magnetic_atom": 0}]}, "structure": {"cell": {"a": 7.455, "c": 18.395}, "sites": [["Cu", "3a", 0, 0, 0], ["Cu", "6c", 0, 0, 0.4255], ["Pt", "9d", 0.5, 0, 0.5], ["Se", "6c", 0, 0, 0.2378], ["Se", "18h", 0.1528, 0.8472, 0.0887]], "relaxed_in": "r²SCAN", "starting_structure": "a calculated one from the Alexandria database"}, "ground_state": {"method": "r²SCAN", "program": "dft", "energy_above_hull_meV_per_atom": 29}, "notes_on_the_results": {"notes": ["By their coarse meshes of k-points, the list's energies can be several meV off.", "The magnetic order is undecided, since the lowest states are too close to rank with confidence. One of them has a net moment of 0.4 μB per formula unit, and the values are for another. Spins are opposed in 2/3 of the Cu1–Cu1 pairs at 7.46 Å and in 1/3 at 7.49 Å. The spins form alternating (101) layers, 6.1 Å apart. Only some starts reach its moments, and DFT often gives such a metal moments that the real one lacks, so this one's may not be real.", "This is the lowest state found from six collinear starts. The list's distances and energies, per magnetic atom, are from rougher runs with fewer k-points, on the structure relaxed from parallel spins. With the full k-points, and relaxed only where that promised a gain, this state lies 0.3 meV per magnetic atom below the state without moments. Relaxing this order promised next to no gain, so its structure is the one to which the parallel start relaxed. The atoms that count as magnetic here are 1/3 of the Cu."]}}